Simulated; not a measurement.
{"subject": "Diffusion of one Ta adatom at a B step (with a triangular microfacet) of Mg(0001)", "series": ["Adatoms at a B step (with a triangular microfacet) of Mg(0001), in which the adatom changes", "Ta adatoms at a B step (with a triangular microfacet) of metals' close-packed faces, in which the substrate's metal changes"], "substrate": "The cell has Mg₁₀₈ and one adatom, in 9.53 × 22.60 Å at 90°, and is 26.6 Å high. It was cut from the hcp crystal (a = 3.177 Å in r²SCAN+rVV10, and r²SCAN+rVV10's c/a of 1.618), with close-packed rows along x, and its lowest 54 atoms are held. The slab is the vicinal (1 0 -1 8) face, whose straight steps have no kinks and lie only four or five rows apart. The clean slab was relaxed in each semilocal method, also from one random shake, which found nothing lower by over 0.02 eV. No other reconstruction was tried, whatever the real face does.", "method": {"r²SCAN+rVV10": "Plane-wave PAW in the DFT code, with a cutoff of 450 eV (the middle of a smooth one), 4 × 2 k-points shifted off Γ, Gaussian smearing of 0.15 eV extrapolated to zero, and a dipole correction. Spin is collinear, with a free moment. Each site and saddle is converged to 0.03 eV/Å on DFT's own forces, and each saddle's DFT curvature along its path is negative or nearly zero, unless a doubt says otherwise. Forces had an SCF tolerance of 1e-6 eV an atom, which is looser than the default. Each energy had the default, and the program's search for lower electronic states.", "PBEsol": "Converged in the same way at its own lattice constant (-0.0%), with a cutoff of 420 eV. r²SCAN+rVV10's points didn't give its barriers, so it had a search of its own, from those paths.", "RPBE": "Converged in the same way at its own lattice constant (+1.7%), with a cutoff of 420 eV. It had a search of its own, from r²SCAN+rVV10's paths. Its search took in a site that another search had found, and that proved lower in this method.", "search": "The learned potential PET-MAD-S v1.6.0 and then PET-OMat-S v1.0.0, corrected to this case's 28 r²SCAN+rVV10 points, proposed the structures. From 23 unlike places it found 3 sites and traced 2 paths between sites. Exchange with the surface's atoms isn't covered. Every energy here is DFT's, but which sites a saddle joins, and the stability of each point in other directions, rest on that corrected potential.", "left_out": "The energies have no zero-point or thermal part, and no spin–orbit coupling. The cell is neutral, and the surface has no defects but those named."}, "known_errors": ["Against 5 measured barriers along steps, r²SCAN+rVV10's median error is 35% (0.27 eV), and against 10 measured Ehrlich–Schwoebel barriers it is 0.15 eV (120% of their mean size), with 0.68 eV the worst. PBEsol's are 39% and 136%, and RPBE's 30% and 98%. Always guessing the median measured value would err by 18% and 0.05 eV (44%), so both miss our marks. It was noticed afterwards that one measured descent probably counts from a trap at the step's brink. Counted so, r²SCAN+rVV10's median error falls to 0.10 eV (85%), which still misses. Real steps have kinks, at which descent can be easier. On flat faces, mostly of metals, r²SCAN+rVV10's barriers have a median error of 26% against 87 measurements, which misses our mark of 20%.", "Against 26 measured adsorption energies of metal atoms, nearly all on metals, r²SCAN+rVV10's median error is 26% (0.53 eV; always guessing the measured median gives 15%), and it binds too strongly in 21. That misses our mark of 10%.", "A harder search from other starts, begun on another potential, was made for 7 random cases of this sort (1 slower one had not ended, and may do worse). It changed none of 27 barriers by over 0.03 eV, and 1 more had a value in only one of the searches. Rearranged structures are only met by chance, and it met one over 0.1 eV below the usual search's lowest in none of those cases.", "In 4 random cases at steps, one more layer with a finer k-mesh and more vacuum changed barriers by a mean of 0.02 eV (4% of their mean size) and at most 0.05 eV, and adsorption energies by a mean of 0.01 eV (1% or less of their mean size) and at most 0.01 eV. It changed one case's Ehrlich–Schwoebel barriers by more, from +0.09 to -0.06 eV by a hop, and from -0.07 to -0.16 by exchange. Wider terraces weren't tried. "], "meanings": "An adsorption energy is from the clean slab and the free atom, and is negative where the atom binds. The terrace's hop runs along the step, between the first and second rows behind the edge's own. A barrier for descending counts from the lowest site at the brink, or from the terrace's if the brink has none. An Ehrlich–Schwoebel barrier is the descent's saddle less that of the terrace's hop. In an exchange the adatom takes the place of an atom of the edge, and pushes it out to the step's foot. Exchange on the terrace and along the foot isn't covered, though on some (100) faces it is the terrace's easier move.", "energies_eV": {"barrier for hopping on the terrace": {"r²SCAN+rVV10": 0.06}, "adsorption energy in the rearranged structure": {"r²SCAN+rVV10": -5.435}}, "not_found": ["The barrier for hopping on the terrace isn't given in PBEsol, as PBEsol's lowest route has its top at the brink, between the edge's row and the first one behind it. That route's top lies 0.14 eV above the site.", "The barrier for hopping on the terrace isn't given in RPBE, as RPBE's lowest route has its top at the brink, between the edge's row and the first one behind it. That route's top lies 0.04 eV above the site.", "r²SCAN+rVV10 has no barrier for hopping along the step's foot, as its search found no stable site or no path for that.", "PBEsol has no barrier for hopping along the step's foot, as its search found no stable site or no path for that.", "RPBE has no barrier for hopping along the step's foot, as its search found no stable site or no path for that.", "Nor is any Ehrlich–Schwoebel barrier given in PBEsol and RPBE, as those count from the terrace's saddle.", "r²SCAN+rVV10 has no barrier for descending by a hop, as its search found no stable site or no path for that.", "PBEsol has no barrier for descending by a hop, as its search found no stable site or no path for that.", "RPBE has no barrier for descending by a hop, as its search found no stable site or no path for that."], "rates_per_second": {"about": "At 25, 100, 250 and 400 °C, for crossing one copy of that saddle from the site that its barrier counts from, by transition-state theory with no tunnelling or recrossing. Every method takes r²SCAN+rVV10's prefactors, which treat the adatom alone, on a held slab, as a quantum harmonic oscillator. The prefactors haven't been checked against measurements, and an error of 0.1 eV in a barrier changes a rate 49-fold at 25 °C and 5.6-fold at 400 °C.", "hopping on the terrace": {"prefactor": "1.3e12, 1.3e12, 1.3e12, 1.3e12 (from vibrations of 1.2, 1.9 and 2.8 THz at the site, and 1.7 and 2.8 THz across the saddle)", "note": "The barrier is under 3 kT from 25 °C in r²SCAN+rVV10. The motion is then no longer by separate hops, and the rate is only a scale.", "r²SCAN+rVV10": "1.3e11, 2.0e11, 3.5e11, 4.7e11"}}, "sites_and_saddles_in_r²SCAN+rVV10": {"terrace site": {"nearest_neighbours_A": "2 Mg at 2.76, 1 Mg at 3.07, 1 Mg at 3.13", "distance_beyond_the_edge's_row_A": -4.0, "height_over_the_edge's_row_A": 1.94, "most_displaced_atom_of_the_slab": "Mg, by 0.32 Å", "adatom's_Hirshfeld_moment_muB": 3.3, "cell's_moment_muB": 3.55, "change_in_the_work_function_eV": -0.15, "atoms_around_the_adatom_A": "Ta 0.00 0.00 0.00; Mg 0.98 1.92 -1.72; Mg -0.85 -1.07 -2.40; Mg -2.19 1.61 -1.43; Mg 2.28 -0.92 -1.95; Mg -0.70 4.35 -0.91"}, "saddle on the terrace": {"energy_over_the_terrace_site_eV": 0.06, "nearest_neighbours_A": "1 Mg at 2.68, 2 Mg at 2.92", "distance_beyond_the_edge's_row_A": -3.76, "height_over_the_edge's_row_A": 1.9, "most_displaced_atom_of_the_slab": "Mg, by 0.55 Å", "adatom's_Hirshfeld_moment_muB": 3.26, "cell's_moment_muB": 3.44, "change_in_the_work_function_eV": -0.15, "adatom's_rough_share_of_the_motion_along_the_path": 0.52, "atoms_around_the_adatom_A": "Ta 0.00 0.00 0.00; Mg 0.00 1.80 -1.99; Mg 1.56 -1.23 -2.15; Mg -1.56 -1.23 -2.15; Mg 3.00 1.36 -1.34; Mg -3.01 1.36 -1.34"}, "rearranged structure": {"energy_over_the_terrace_site_eV": -2.716, "nearest_neighbours_A": "1 Mg at 2.66, 1 Mg at 2.90, 2 Mg at 2.91, 2 Mg at 2.94, 2 Mg at 3.02, 2 Mg at 3.11", "distance_beyond_the_edge's_row_A": -2.73, "height_over_the_edge's_row_A": -0.37, "most_displaced_atom_of_the_slab": "Mg, by 2.24 Å, with its neighbours 1 Ta at 2.66 Å", "adatom's_Hirshfeld_moment_muB": 0.76, "cell's_moment_muB": 1.08, "change_in_the_work_function_eV": -0.26, "atoms_around_the_adatom_A": "Ta 0.00 0.00 0.00; Mg 0.01 -0.72 2.56; Mg 0.00 -1.29 -2.59; Mg -1.61 1.41 -1.96; Mg 1.61 1.42 -1.96; Mg -1.54 2.31 0.97; Mg 1.54 2.31 0.96; Mg -1.49 -2.62 -0.11; Mg 1.49 -2.62 -0.11; Mg 3.07 -0.13 0.47; Mg -3.08 -0.13 0.47"}}, "clean_surface": {"work_function_eV": {"r²SCAN+rVV10": 3.8, "PBEsol": 3.73, "RPBE": 3.61}}, "free_atom": {"moment_muB": {"r²SCAN+rVV10": 3.0, "PBEsol": 3.0, "RPBE": 3.0}}, "run_times": ["r²SCAN+rVV10 relaxation of a bulk metal in the DFT code (2 atoms): 15 s on 8 vCPUs (AMD EPYC).", "r²SCAN+rVV10 relaxation of a clean slab (108 atoms): 522 s on 16 vCPUs (AMD EPYC).", "search for sites and paths on the learned potential PET-MAD-S v1.6.0 (109 atoms): 436 s on 8 vCPUs (AMD EPYC).", "r²SCAN+rVV10 single points that steer the search in the DFT code, 8 runs (109 atoms): 16 to 28 s each on one H100.", "search for sites and paths on the learned potential PET-OMat-S v1.0.0, corrected to the DFT points so far, 12 runs (109 atoms): 104 to 496 s each on 8 vCPUs (AMD EPYC, Intel Xeon).", "r²SCAN+rVV10 points that settle a minimum, and its search for lower states, in the DFT code, 3 runs (109 atoms): 43 to 95 s each on one H100.", "r²SCAN+rVV10 points that settle a saddle, and its search for lower states, in the DFT code, 2 runs (109 atoms): 54 to 147 s each on one H100.", "r²SCAN+rVV10 single point of a clean slab, with the search for lower states, in the DFT code (108 atoms): 567 s on 16 vCPUs (Intel Xeon).", "r²SCAN+rVV10 states of a free atom in the DFT code (1 atoms): 49 s on 8 vCPUs (AMD EPYC).", "r²SCAN+rVV10 single points for the adatom's vibrations in the DFT code, 2 runs (109 atoms): 48 to 55 s each on one H100.", "PBEsol relaxation of a bulk metal in the DFT code (2 atoms): 7 s on 8 vCPUs (AMD EPYC).", "PBEsol relaxation of a clean slab, 2 runs (108 atoms): 67 to 362 s each on 16 vCPUs (AMD EPYC 9755, Intel Xeon Platinum 8488C).", "PBEsol single point of a clean slab, with the search for lower states, in the DFT code (108 atoms): 469 s on 16 vCPUs (AMD EPYC 9755).", "PBEsol states of a free atom in the DFT code (1 atoms): 16 s on 8 vCPUs (AMD EPYC).", "PBEsol points that settle a minimum, and its search for lower states, in the DFT code, 4 runs (109 atoms): 32 to 39 s each on one H100.", "PBEsol points that settle a saddle, and its search for lower states, in the DFT code, 3 runs (109 atoms): 58 to 244 s each on one H100.", "PBEsol single points that steer the search in the DFT code, 4 runs (109 atoms): 14 to 31 s each on one H100.", "RPBE relaxation of a bulk metal in the DFT code (2 atoms): 7 s on 8 vCPUs (AMD EPYC).", "RPBE relaxation of a clean slab, 2 runs (108 atoms): 47 to 486 s each on 16 vCPUs (AMD EPYC 9755, Intel Xeon Platinum 8488C).", "RPBE single point of a clean slab, with the search for lower states, in the DFT code (108 atoms): 495 s on 16 vCPUs (AMD EPYC 9755).", "RPBE states of a free atom in the DFT code (1 atoms): 17 s on 8 vCPUs (AMD EPYC).", "RPBE points that settle a minimum, and its search for lower states, in the DFT code, 4 runs (109 atoms): 33 to 63 s each on one H100.", "RPBE points that settle a saddle, and its search for lower states, in the DFT code, 4 runs (109 atoms): 41 to 55 s each on one H100.", "RPBE single points that steer the search in the DFT code, 4 runs (109 atoms): 10 to 16 s each on one H100."]}